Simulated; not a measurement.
{"formula": "CrMnAlC", "space_group": "P-3m1", "property": "orbital make-up of the electronic states", "method": {"name": "r²SCAN, with Löwdin's projections of the states", "program": "our DFT code", "known_error": "In our tests on 61 crystals, our DFT code and VASP agreed within 0.05 eV on a centre and 1 point on a share nine times in ten, but another choice of orbitals often changes a share by 10 to 60% of itself, and typically moves a centre by 0.1 eV, or by 0.3 for an early metal's d and 0.7 for a metal's p."}, "notes": ["Our DFT code projects the states on free atoms' orbitals, made orthogonal by Löwdin's method, and our own script averages over energy, so counts and shares are approximate.", "A shell's centre is the mean energy of the middle 80% of its filled states, over all its element's atoms, and its marks are the means around their 10% and 90% points. Its count includes its share of the bonds, so a formally empty shell has one too.", "Energies are from the Fermi level, and states are counted down to −12 eV, or −17 for Cr 3d, Al 3p and C 2p. A shell may have gaps between its marks, so its centre is a mean and needn't be a level. Weight in a distant band can pull a mark far out, and the centre too.", "Densities of states are of both spins, and are converged to about 5%, except beside narrow peaks and in dips. Those at the Fermi level are averaged over about 0.1 eV, so beside a steep edge they take in its tail.", "The rest of the states lies in shells that aren't named, such as most elements' outer s, or in no orbital, as between the atoms. Most metals' empty p shells aren't projected on, so their neighbours' counts and shares take in part of that weight.", "The remaining notes are on the crystal's structure and ground state.", "r²SCAN puts the magnetic metals Cr, Fe and Co too low in energy beside many of their compounds, so one that has been made can seem unstable, most of all where that element is among its competing phases.", "r²SCAN can give a metal moments that are too large, or that the real one lacks, and can choose the wrong order."], "caution": "The crystal's structure or ground state is in some doubt; see the notes after the results.", "structure": {"cell": {"a": 2.84, "c": 12.664}, "sites": [["Cr", "2d", "1/3", "2/3", 0.0844], ["Mn", "2d", "1/3", "2/3", 0.4134], ["Al", "2d", "1/3", "2/3", 0.7539], ["C", "1a", 0, 0, 0], ["C", "1b", 0, 0, 0.5]], "relaxed_in": "r²SCAN", "starting_structure": "a calculated one, made by putting other elements into a structure from the Materials Project or the Crystallography Open Database and relaxing it with the learned potential PET-OMat"}, "values": {"filled_shells": {"Cr 3d": {"electrons_per_atom": 5.2, "centre_eV": -2.69, "lower_mark_eV": -6.6, "upper_mark_eV": -0.4}, "Mn 3d": {"electrons_per_atom": 5.7, "centre_eV": -2.9, "lower_mark_eV": -5.7, "upper_mark_eV": -1.1}, "Al 3p": {"electrons_per_atom": 2.3, "centre_eV": -3.97, "lower_mark_eV": -8.0, "upper_mark_eV": -1.5}, "C 2p": {"electrons_per_atom": 3.2, "centre_eV": -5.35, "lower_mark_eV": -7.1, "upper_mark_eV": -3.4}}, "states_at_the_fermi_level_per_eV_per_atom": 0.41, "mean_states_per_eV_per_atom_in_ranges_from_the_fermi_level": {"−1.5 to 0 eV": 0.54, "−0.3 to 0 eV": 0.39, "0 to 0.3 eV": 0.42, "0 to 1.5 eV": 0.73}, "shares_at_the_fermi_level_percent": {"Cr 3d": 59, "Mn 3d": 30, "Al 3p": 5, "C 2p": 3, "the rest": 3}, "states_at_the_fermi_level_per_eV_per_atom_of_its_element": {"Cr 3d": 0.97, "Mn 3d": 0.49, "Al 3p": 0.076, "C 2p": 0.046}}, "ground_state": {"method": "r²SCAN", "program": "our DFT code", "energy_above_hull_meV_per_atom": 16, "magnetic_order": "ferromagnetic", "kind_of_order_is_decided_in_this_method": false}, "notes_on_the_results": {"notes": ["Within 1.5 eV of the Fermi level the density of states, per eV and atom and averaged over about 0.1 eV, is highest (1.22) at +0.95 eV. It stays above half of that from +0.43 to +1.23 eV. Within 1.5 eV of the Fermi level it is lowest (0.38) at −0.20 eV.", "The remaining notes are on the crystal's structure and ground state.", "The magnetic order is undecided, since the lowest states are too close to rank with confidence."]}, "run_times": {"this_property": ["Our DFT code, r²SCAN single point with density of states, 2 runs (8 atoms, 4,374-point k-mesh for the density of states, spin-polarised): 52 s (588 k-points) and 1.9 min (2,420 k-points) on 16 vCPUs (AMD EPYC)."]}}